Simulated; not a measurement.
{"what": "the Si 2p and Ge 2p XPS lines at a defect", "defect": "interstitial H", "place": "4.1 Å into the Si₀.₇₅Ge₀.₂₅ from interface 1, the (001) interface of Si₀.₇₅Ge₀.₂₅ under Si", "stack": "Si₀.₇₅Ge₀.₂₅ on Si(001)", "series": ["XPS lines: interstitial H in a stack of Si₀.₇₅Ge₀.₂₅ on Si(001), by its depth at interface 1, the (001) interface of Si₀.₇₅Ge₀.₂₅ under Si"], "model": "The clean cell has 240 atoms and is 12.2 × 12.2 Å in the plane. It repeats 17 Å of Si₀.₇₅Ge₀.₂₅ and 16 Å of Si, with no vacuum. The cell is a coherent (001) superlattice of 17 Å of Si₀.₇₅Ge₀.₂₅ and 16 Å of Si, with Si's r²SCAN lattice constant in the plane (a = 5.444 Å). The Si₀.₇₅Ge₀.₂₅ is compressed by 0.9%. The alloy is quasi-random, with nearly its mean composition in each plane, and its band edges are those of a small cell that was chosen to match larger random ones'. It was built from the ideal lattices, and r²SCAN relaxed its atoms and, with the alloy ordered, its period.", "method": "XPS binding energies by ΔSCF in VASP 6.6.1, with plane waves to 420 eV and PAW potentials, in the screened hybrid HSE06, the meta-GGA r²SCAN and the GGA PBEsol, each self-consistent. A binding energy is the total energy with one core electron taken from one atom, less the ground state's, with the atoms held. The valence electrons relax about the hole. The hole is spherical and has no spin, and the other core electrons are frozen, so there are no multiplets, spin–orbit splittings, satellites or widths. The structures were relaxed beforehand in our DFT code's HSE06. The runs have the one k-point (¼, ¼, ¼). The electron leaves the cell, and the hole's periodic images are removed by this study's own solution of Komsa and Pasquarello's model, with the layers' calculated optical permittivities. That leaves a lone hole at its nearest interface, with the thick layer on each side going on for ever, and with any layer of under 8.5 Å between them as it is. No layer has free carriers. The defect has the lowest form that a search found near its site, from starts that were built by rule or proposed by learned potentials. It's named as it was built, and its bonds show what it became. Only a few of the added and near atoms have a hole. Most near ones were picked for a bond to an added atom or for the largest change of their potential in our DFT code, so they aren't typical. Each charge has the spin that a search for lower electronic states found in our DFT code, and keeps it with the hole. Of the charges that stayed at the defect, those given are up to three that HSE06 has lowest as the Fermi level crosses the gap of Si₀.₇₅Ge₀.₂₅, with the one at its top, and the neutral one of a bare O vacancy. None under −4 was tried, and those over +4 only for some impurities and added protons. The defect's own images are removed by that model too, with static permittivities, and its cell is lined up with the clean stack at the far atoms. The PAW files are Ge_d_GW, H and Si_GW. VASP's warning from BRMIX comes once, as a charged cell's run starts from neutral atoms' densities, and is harmless there. Where mixing didn't settle, a run went on by direct minimisation, and any error from FEXCP is that first try's.", "known_errors": "Against measurements, this study's HSE06 values (r²SCAN's at metals) were off on average by 0.32 eV (28.4%) in 55 shifts of atoms at interfaces or defects (with the right sign in 50 of the 51 of 0.3 eV or more), 0.33 eV (12.1%) in 16 shifts between layers (with the right sign in 16 of the 16 of 0.3 eV or more) and 0.42 eV (42% of a typical shift of 1 eV) in 38 lines counted from another element's or from a metal's Fermi level. Our marks are 25% with nine right signs in ten for each of the first two groups, and 0.5 eV for the third. By those, the first misses. Without GeO₂'s values, whose miss led us to change Ge's PAW file, the first group was 0.29 eV (26.6%) off, and the first misses. 49 more measured values have no calculated one. A measured peak's assignment to a bonding is itself often inferred, and some were measured on another shell, as Ga's and Ge's 3d. Of the shifts in the first two groups, Si's 36 were 0.20 eV (10.8%) off; Ge's 5 were 0.70 eV (39%) off, too small. As a test of the frozen core, HSE06's shifts between gas molecules were set against all-electron ΔSCF in PySCF: Si 2p was, on average over 5 shifts, 0.26 eV (12%) too large; Ge 2p was, on average over 4 shifts, 0.04 eV (1%) too large. In r²SCAN, a cell of twice the area moved six shifts in three clean stacks by up to 0.04 eV (4% of a shift of 1 eV), and a 4 × 4 mesh of k-points by up to 0.01. A shift between two layers includes this model's interface dipole. Its error can only be judged from the band offsets, which have the functional's own error too. In our DFT code's HSE06 its barrier for holes from Si₀.₇₅Ge₀.₂₅ into Si, as a mean over its interfaces, is 0.04 eV (21%) over the median of 4 laboratories' measurements. Over this study's defects the size checks average 0.02, 0.03 and 0.07 eV at charges 0, ±1 and ±2 (about 9, 3 and 6% of the initial-state changes), though far-reaching forms have none. At ±3 and ±4, where few have one, the correction for the defect's images averages 0.4 eV (25%). No higher charge has one, so those are the least sure. ", "notes": ["No value is given where the hole pulls an empty level under the filled ones, and draws electrons into it, which sudden photoemission need not do. That is so in r²SCAN and PBEsol for Si95 in charge +1 and Ge84 in charge +1."], "conventions": "A shift is positive where the binding energy is higher, and counts from a layer's mean line in the clean stack: Si 2p and Ge 2p from that of the Si₀.₇₅Ge₀.₂₅. A mean line is that of the layer's regular inner atoms, with their mean initial state and the mean screening of up to three of them. A shift's initial-state part is that of the core's Kohn–Sham level in the ground state, and its final-state part is the rest, which comes from how the hole is screened. Each binding energy is calculated as a difference from the same line in a gas, and put on an absolute scale by the measured Si 2p at 107.3 eV in SiH₄ (as given in Ozaki, arXiv:1607.05544, 2016). A shift uses no measured value. The valence edge of Si₀.₇₅Ge₀.₂₅ is its bulk's, at the layer's middle in the clean stack, in each functional's own bands, and a crystal's includes spin–orbit coupling. Its distance from this cell's last filled level is our DFT code's, with r²SCAN's for PBEsol. A measurement from the Fermi level is higher by that level's height over the edge. An IAO charge is an atom's charge in our DFT code's intrinsic atomic orbitals, in HSE06, without the hole. Atoms keep their numbers in the clean stack. A depth counts from the plane that divides two layers, which an interface's own atoms can lie on either side of. Interface 1 is the (001) interface of Si₀.₇₅Ge₀.₂₅ under Si. Interface 2 is the (001) interface of Si under Si₀.₇₅Ge₀.₂₅. Added atoms follow the last. A change is an atom's binding energy with the defect, less its own in the clean stack. Places in Å count from the defect's centre, with z across the layers. A size check is what a cell of twice the area, relaxed again, would add to a line's initial-state part, going by the potential at that atom in our DFT code's HSE06. The values don't include it.", "mean_lines_of_the_clean_stack": [{"line": "Si 2p", "layer": "Si₀.₇₅Ge₀.₂₅", "inner_atoms": 60, "of_which_a_hole_counts_in_the_mean": 1, "shift_eV": "the zero", "Si 2p binding energy from the valence edge of Si₀.₇₅Ge₀.₂₅, eV": {"HSE06": 99.37, "r²SCAN": 99.5, "PBEsol": 99.82}, "standard_deviation_of_their_initial_state_shifts_in_PBEsol_eV": 0.05, "slope_of_the_layer's_initial_state_shifts_along_z_in_PBEsol_eV_per_nm": 0.0, "part of the line that is screening by the other layers, in the continuum model, eV": 0.0}, {"line": "Ge 2p", "layer": "Si₀.₇₅Ge₀.₂₅", "inner_atoms": 20, "of_which_a_hole_counts_in_the_mean": 1, "shift_eV": "the zero", "Ge 2p binding energy from the valence edge of Si₀.₇₅Ge₀.₂₅, less that of gaseous GeH₄ from the vacuum, eV": {"HSE06": -7.97, "r²SCAN": -7.83, "PBEsol": -7.58}, "standard_deviation_of_their_initial_state_shifts_in_PBEsol_eV": 0.01, "slope_of_the_layer's_initial_state_shifts_along_z_in_PBEsol_eV_per_nm": 0.0, "part of the line that is screening by the other layers, in the continuum model, eV": 0.0}, {"line": "Si 2p", "layer": "Si", "inner_atoms": 80, "of_which_a_hole_counts_in_the_mean": 1, "shift_eV": {"HSE06": 0.0, "r²SCAN": 0.0, "PBEsol": 0.0}, "Si 2p binding energy from the valence edge of Si₀.₇₅Ge₀.₂₅, eV": {"HSE06": 99.37, "r²SCAN": 99.5, "PBEsol": 99.81}, "standard_deviation_of_their_initial_state_shifts_in_PBEsol_eV": 0.0, "slope_of_the_layer's_initial_state_shifts_along_z_in_PBEsol_eV_per_nm": 0.0, "part of the line that is screening by the other layers, in the continuum model, eV": 0.0}], "the_same_atoms_in_the_clean_stack": [{"atom": "Si95", "place": "3.5 Å into the Si₀.₇₅Ge₀.₂₅ from interface 1", "bonds_angstrom": {"Si88": 2.343, "Si107": 2.352, "Ge105": 2.387, "Ge84": 2.391}, "iao_charge": 0.05, "Si 2p shift, eV": {"HSE06": 0.02, "r²SCAN": 0.03, "PBEsol": 0.03}, "parts_of_PBEsol's_shift_eV": {"initial_state": 0.05, "final_state": -0.02}}, {"atom": "Si82", "place": "4.8 Å into the Si₀.₇₅Ge₀.₂₅ from interface 1", "bonds_angstrom": {"Si97": 2.344, "Ge72": 2.383, "Ge93": 2.387, "Ge78": 2.39}, "iao_charge": 0.07, "Si 2p shift, eV": {"HSE06": 0.05, "r²SCAN": 0.06, "PBEsol": 0.06}, "parts_of_PBEsol's_shift_eV": {"initial_state": 0.11, "final_state": -0.05}}, {"atom": "Ge84", "place": "4.9 Å into the Si₀.₇₅Ge₀.₂₅ from interface 1", "bonds_angstrom": {"Si80": 2.384, "Si95": 2.391, "Si74": 2.391, "Ge99": 2.431}, "iao_charge": -0.07, "Ge 2p shift, eV": {"HSE06": -0.01, "r²SCAN": -0.01, "PBEsol": -0.01}, "parts_of_PBEsol's_shift_eV": {"initial_state": -0.01, "final_state": 0.0}}], "with_the_defect": [{"charge": "+1", "net_spin_moment_mu_B": 0, "Fermi levels at which our DFT code's HSE06 has it lowest of the charges that stayed at the defect, in eV over the valence edge of Si₀.₇₅Ge₀.₂₅ where that layer comes nearest, in a gap of 0.91 eV": [0.0, 0.46], "place": "4.3 Å into the Si₀.₇₅Ge₀.₂₅ from interface 1", "new_bonds_angstrom": {"Ge84–H241": 1.67, "Si95–H241": 1.56}, "broken_bonds_angstrom": {"Ge84–Si95": 3.22}, "atoms_with_a_hole": [{"atom": "Si95", "which": "bonded to the added H", "place": "3.2 Å into the Si₀.₇₅Ge₀.₂₅ from interface 1", "bonds_angstrom": {"H241": 1.56, "Si88": 2.33, "Si107": 2.335, "Ge105": 2.368}, "iao_charge": 0.23, "Si 2p shift, eV": {"HSE06": 0.89}, "change_eV": {"HSE06": 0.87}, "size_check_eV": 0.0}, {"atom": "Si82", "which": "4.7 Å from the defect's centre", "place": "4.8 Å into the Si₀.₇₅Ge₀.₂₅ from interface 1", "bonds_angstrom": {"Si97": 2.338, "Ge72": 2.383, "Ge93": 2.386, "Ge78": 2.387}, "iao_charge": 0.07, "Si 2p shift, eV": {"HSE06": 0.27, "r²SCAN": 0.27, "PBEsol": 0.24}, "parts_of_PBEsol's_shift_eV": {"initial_state": 0.3, "final_state": -0.06}, "change_eV": {"HSE06": 0.23, "r²SCAN": 0.21, "PBEsol": 0.18}, "parts_of_PBEsol's_change_eV": {"initial_state": 0.19, "final_state": -0.01}, "size_check_eV": 0.0}, {"atom": "Ge84", "which": "bonded to the added H", "place": "5.1 Å into the Si₀.₇₅Ge₀.₂₅ from interface 1", "bonds_angstrom": {"H241": 1.672, "Si80": 2.368, "Si74": 2.374, "Ge99": 2.409}, "iao_charge": 0.17, "Ge 2p shift, eV": {"HSE06": 1.02}, "change_eV": {"HSE06": 1.02}, "size_check_eV": 0.0}], "near_atoms_angstrom": {"H241": [0.0, 0.0, 0.0], "Si95": [-0.36, 1.12, 1.03], "Ge84": [0.48, -1.36, -0.85], "Si88": [-0.86, 2.74, -0.56], "Si74": [-1.54, -1.71, -2.05], "Si80": [2.32, -0.43, -2.02], "Si107": [-2.12, 0.21, 2.26], "Ge105": [1.64, 1.48, 2.24], "Ge99": [1.02, -2.92, 0.9], "Ge78": [-2.66, 2.0, -1.95], "Si75": [1.0, 3.26, -1.91], "Si67": [-2.05, 0.15, -3.37], "Ge65": [1.58, 1.42, -3.34], "Si97": [-3.88, -0.43, 0.83], "Si87": [-3.29, -2.24, -0.57], "Si90": [4.03, 0.16, -0.52], "Si100": [3.46, 2.02, 0.79], "Si82": [-4.47, 1.38, -0.53]}, "PBEsol's initial-state changes of the near atoms' lines, with no hole, eV": {"Si95 2p": 0.68, "Ge84 2p": 0.85, "Si88 2p": 0.29, "Si74 2p": 0.34, "Si80 2p": 0.33, "Si107 2p": 0.3, "Ge105 2p": 0.32, "Ge99 2p": 0.37, "Ge78 2p": 0.25, "Si75 2p": 0.25, "Si67 2p": 0.27, "Ge65 2p": 0.26, "Si97 2p": 0.24, "Si87 2p": 0.25, "Si90 2p": 0.25, "Si100 2p": 0.25}}, {"charge": "−1", "net_spin_moment_mu_B": 0, "Fermi levels at which our DFT code's HSE06 has it lowest of the charges that stayed at the defect, in eV over the valence edge of Si₀.₇₅Ge₀.₂₅ where that layer comes nearest, in a gap of 0.91 eV": [0.46, 0.91], "place": "3.6 Å into the Si₀.₇₅Ge₀.₂₅ from interface 1", "new_bonds_angstrom": {"Si82–H241": 1.64}, "atoms_with_a_hole": [{"atom": "Si95", "which": "2.8 Å from the defect's centre", "place": "3.5 Å into the Si₀.₇₅Ge₀.₂₅ from interface 1", "bonds_angstrom": {"Si88": 2.343, "Si107": 2.352, "Ge105": 2.387, "Ge84": 2.388}, "iao_charge": 0.06, "Si 2p shift, eV": {"HSE06": -0.26, "r²SCAN": -0.24, "PBEsol": -0.2}, "parts_of_PBEsol's_shift_eV": {"initial_state": -0.17, "final_state": -0.03}, "change_eV": {"HSE06": -0.28, "r²SCAN": -0.26, "PBEsol": -0.22}, "parts_of_PBEsol's_change_eV": {"initial_state": -0.22, "final_state": 0.0}, "size_check_eV": 0.01}, {"atom": "Si82", "which": "bonded to the added H", "place": "4.6 Å into the Si₀.₇₅Ge₀.₂₅ from interface 1", "bonds_angstrom": {"H241": 1.638, "Si97": 2.325, "Ge93": 2.369, "Ge78": 2.377, "Ge72": 2.585}, "iao_charge": 0.14, "Si 2p shift, eV": {"HSE06": -0.39, "r²SCAN": -0.37, "PBEsol": -0.33}, "parts_of_PBEsol's_shift_eV": {"initial_state": -0.32, "final_state": -0.01}, "change_eV": {"HSE06": -0.43, "r²SCAN": -0.43, "PBEsol": -0.39}, "parts_of_PBEsol's_change_eV": {"initial_state": -0.43, "final_state": 0.04}, "size_check_eV": -0.01}, {"atom": "Ge84", "which": "4.5 Å from the defect's centre", "place": "4.9 Å into the Si₀.₇₅Ge₀.₂₅ from interface 1", "bonds_angstrom": {"Si95": 2.388, "Si80": 2.389, "Si74": 2.396, "Ge99": 2.431}, "iao_charge": -0.07, "Ge 2p shift, eV": {"HSE06": -0.24, "r²SCAN": -0.23, "PBEsol": -0.2}, "parts_of_PBEsol's_shift_eV": {"initial_state": -0.19, "final_state": -0.01}, "change_eV": {"HSE06": -0.23, "r²SCAN": -0.22, "PBEsol": -0.19}, "parts_of_PBEsol's_change_eV": {"initial_state": -0.18, "final_state": -0.01}, "size_check_eV": 0.02}], "near_atoms_angstrom": {"H241": [0.0, 0.0, 0.0], "Si82": [-1.27, -0.45, -0.93], "Si88": [2.02, 0.72, -1.21], "Si107": [0.79, -1.75, 1.56], "Si103": [-0.4, 1.92, 1.58], "Si97": [-1.02, -2.45, 0.23], "Ge93": [-2.29, 1.34, 0.25], "Ge78": [0.25, 0.08, -2.67], "Si95": [2.57, -1.1, 0.16], "Si98": [1.41, 2.52, 0.18], "Si118": [0.19, 0.08, 2.92], "Ge72": [-3.27, -1.11, -2.43], "Si87": [-0.43, -4.2, -1.22], "Si102": [-2.87, -2.98, 1.57], "Si63": [-0.4, 1.93, -4.0], "Ge86": [-2.91, 3.17, -1.22], "Si110": [-4.13, 0.68, 1.6], "Ge84": [3.22, -2.92, -1.24]}, "PBEsol's initial-state changes of the near atoms' lines, with no hole, eV": {"Si82 2p": -0.43, "Si88 2p": -0.29, "Si107 2p": -0.28, "Si103 2p": -0.27, "Si97 2p": -0.37, "Ge93 2p": -0.33, "Ge78 2p": -0.35, "Si95 2p": -0.22, "Si98 2p": -0.21, "Si118 2p": -0.21, "Ge72 2p": -0.52, "Si87 2p": -0.19, "Si102 2p": -0.2, "Si63 2p": -0.22, "Ge86 2p": -0.19, "Si110 2p": -0.2}}], "agreement_of_the_functionals_on_the_changes": {"margin": 0.1, "all methods": {"on_each_atom's_sign": {"agree": 4, "disagree": 0}, "on_each_pair's_order": {"agree": 5, "disagree": 0, "too_close_to_tell": 1}}, "r²SCAN against HSE06": {"on_each_atom's_sign": {"agree": 4, "disagree": 0}, "on_each_pair's_order": {"agree": 5, "disagree": 0, "too_close_to_tell": 1}, "mean_difference": 0.0025, "mean_absolute_difference_as_percent_of_the_mean_size": 4.3, "mean_absolute_difference_in_changes_between_atoms_as_percent_of_their_mean_size": 6.4}, "PBEsol against HSE06": {"on_each_atom's_sign": {"agree": 4, "disagree": 0}, "on_each_pair's_order": {"agree": 5, "disagree": 0, "too_close_to_tell": 1}, "mean_difference": 0.0225, "mean_absolute_difference_as_percent_of_the_mean_size": 16.2, "mean_absolute_difference_in_changes_between_atoms_as_percent_of_their_mean_size": 16.3}}, "median minutes for one hole on 32 CPUs, with each functional starting from the last one's orbitals": {"PBEsol": 4.9, "r²SCAN": 9.0, "HSE06": 30.0}, "run_times": ["single points of the ground state in VASP, in PBEsol, then r²SCAN, then HSE06, 3 runs (240 to 241 atoms): 3,167 to 3,919 s each on 32 vCPUs (AMD EPYC, Intel Xeon).", "single points with a core hole in VASP, in PBEsol, then r²SCAN, then HSE06, 12 runs (240 to 241 atoms): 1,980 to 3,898 s each on 32 vCPUs (AMD EPYC, Intel Xeon)."]}